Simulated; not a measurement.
{"formula": "CaAgAl", "space_group": "P-62m", "property": "relaxed structure and formation energy", "method": {"name": "r²SCAN", "program": "dft", "known_error": "On alloys and other crystals with few anions or none in our tests, it missed measured formation enthalpies by 0.05 eV per atom and volumes by 1.5% on average. Its competing phases and elements may have used any of our builds. Put on one zero, their energies agreed within 0.13 meV per atom in nine of ten, but about one magnetic run in fifty ended in another state."}, "notes": ["A learned potential took the relaxation's first steps, and DFT finished it. No distortion of lower symmetry was looked for, except any that an order of spins or orbitals brings, so the crystal may be unstable against one.", "The hull is built from a list of measured and predicted phases of these elements, in the same method. Most of those were relaxed by a learned potential and then loosely by DFT, which in a few left the potential's cell as it was.", "In our tests the cohesive energies of 22 transition metals missed by 0.4 eV per atom on average, and a compound carries its elements' errors in proportion.", "The states at the Fermi level are averaged over about 0.1 eV.", "A label such as Ag1 counts that element's sites, in the structure's order.", "The formation energy is relative to fcc Ca, fcc Ag and fcc Al."], "values": {"formation_energy_eV_per_atom": -0.314, "energy_above_hull_meV_per_atom": 28, "cohesive_energy_eV_per_atom": 3.16, "band_gap_eV": 0.0, "states_at_fermi_level_per_eV_per_atom": 0.47, "unenhanced_sommerfeld_coefficient_mJ_per_K2_per_mol_of_atoms": 1.11, "density_g_per_cm3": 4.38, "volume_Å3_per_atom": 22.12, "magnetic_order": "none", "dimensions_of_bonding": 3, "is_polar": false, "nearest_neighbours_Å": {"Ag–Al": 2.74, "Ca–Ag": 3.02}, "neighbours": {"Ca": "5 Ag (1 at 3.02 and 4 at 3.09 Å), 6 Al (2 at 3.38 and 4 at 3.41 Å) and 4 Ca at 3.78 Å", "Ag1": "6 Al at 2.74 Å and 3 Ca at 3.02 Å", "Ag2": "3 Al at 2.87 Å and 6 Ca at 3.09 Å", "Al": "4 Ag (2 at 2.74 and 2 at 2.87 Å), 2 Al at 2.88 Å and 6 Ca (2 at 3.38 and 4 at 3.41 Å)"}, "lowest_mixture_of_other_formulas": [{"formula": "Ca2AgAl3", "space_group": "P6_3/mmc", "share_of_atoms": 0.5, "formation_energy_eV_per_atom": -0.367, "structure_is_from": "Alexandria"}, {"formula": "Ca2Ag3Al", "space_group": "P6_3/mmc", "share_of_atoms": 0.5, "formation_energy_eV_per_atom": -0.317, "structure_is_from": "Alexandria"}], "energy_above_that_mixture_meV_per_atom": 28}, "structure": {"cell": {"a": 7.258, "c": 4.365}, "sites": [["Ca", "3f", 0.416, 0, 0], ["Ag", "1a", 0, 0, 0], ["Ag", "2d", "1/3", "2/3", 0.5], ["Al", "3g", 0.7711, 0, 0.5]], "relaxed_in": "r²SCAN", "before_relaxation": {"source": "a calculated one from the Alexandria database", "space_group": "P-62m", "cell": {"a": 7.329, "c": 4.351}, "sites": [["Ca", "3f", 0.4156, 0, 0], ["Ag", "1a", 0, 0, 0], ["Ag", "2d", "1/3", "2/3", 0.5], ["Al", "3g", 0.7708, 0, 0.5]]}}, "notes_on_the_results": {"notes": ["Another structure of this formula, one built by analogy with a form of CaAuAl, in space group Pnma, lies 26 meV per atom below the crystal. That structure has a formation energy of −0.341 eV per atom and 22.1 Å³ per atom, and is listed with 12 atoms in its primitive cell. On its own mesh of k-points, that structure's gap is zero in r²SCAN.", "No lower state came from starting with parallel or opposed spins."]}, "run_times": {"relaxation_and_ground_state": ["The learned potential PET-MAD, first guess at the structure, which DFT may not use (9 atoms): 10 s on 4 vCPUs (Intel Xeon).", "r²SCAN single point, 9 runs: from 12 s (9 atoms, 200 k-points, light settings) to 2.7 min (18 atoms, 100 k-points, spin-polarised, light settings) on 4 vCPUs (Intel Xeon), summing to 6.0 min.", "r²SCAN single point, 3 runs (18 atoms, 144 k-points, spin-polarised, light settings): 14 to 45 s each on 16 vCPUs, summing to 1.7 min.", "r²SCAN relaxation (9 atoms, 225 k-points, 4 steps): 21 s on 4 vCPUs (Intel Xeon).", "r²SCAN relaxation (9 atoms, 588 k-points, 3 steps): 10 s on 16 vCPUs (Intel Xeon).", "r²SCAN single point with band energies (9 atoms, 324 k-points, bands at 116 k-points): 15 s on 16 vCPUs (Intel Xeon).", "Together these used 60 vCPU-minutes."]}}